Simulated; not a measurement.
{"material": "ZrO2 with Zn on 3.12% of the cation sites and Mo on 3.12% of the cation sites, stress-free", "series": ["Fluorite oxides with 1 Zn on cation sites and 1 Mo on cation sites, in a cell of 32 formula units, stress-free: the host changes", "ZrO2 with 1 X on cation sites and 1 Mo on cation sites, in a cell of 32 formula units, stress-free: the element X changes", "ZrO2 with n Zn on cation sites and n Mo on cation sites, in a cell of 32 formula units, stress-free: the number n changes"], "method": "Plane-wave PAW DFT in our DFT code, with static nuclei, in a neutral periodic cell of 32 formula units, Zr30ZnMoO64. Structures were searched with the learned potential PET-MAD, which also proposed the steps, and relaxed on r²SCAN+rVV10's forces at the k-point (¼, ¼, ¼). Values in r²SCAN, PBEsol and LDA are each relaxed again in that functional, on its own lattice, and HSE06's are single points on the r²SCAN+rVV10 structures. Energies, gaps and charges are taken on four k-points that include Γ, after a search for lower electronic states, which also tries spin in the main method, and in the others if the gap is narrow. A gap is between the last filled and the first empty level there, a defect's included. The smooth cutoff is centred at 570 eV, or 510 eV in HSE06. The cell's edges are free and its angles held. The polar phase's long axis is a, its polar and spacer layers alternate along b, and its polar axis is c. Space groups are those of the pure oxides. The starting state was tested for a plateau by relaxing its atoms further, towards 0.001 eV/Å, and then its cell if they moved, and any fall of over 0.5 meV per formula unit was kept. The reversed states and any minimum on a route weren't tested so. The cations are in one fixed quasi-random arrangement. Coordinations are Hoppe's effective ones, with their weighted bond lengths. The dopants' and vacancies' sites aren't searched again in the reversed state, so it can differ in energy. Uniform reversal is a climbing elastic band on which the rows of anions along c are held in step, as is the ions' net shift along a and b. The atoms are otherwise free. A barrier is its top over the starting state. That top wasn't tested for a second unstable direction, so a lower way may lie beside it. The polarisation is half the charge that a reversal moves along c, by Berry phases. Those phases, and the images' and the reversed state's energies, are at (¼, ¼, ¼). The steepest slope is the field along c at which the band's own path would run downhill throughout. Nothing is relaxed in a field, so it only estimates the intrinsic coercive field. Real films switch by nuclei and moving walls, at lower fields. The free path holds no atoms, and its barrier depends on the cell's size. It was searched with PET-MAD, on which its way between the saddles rests. The other methods have only the saddle that is highest in the main one.", "known_errors": ["The checks against measurements give mean differences, for r²SCAN+rVV10 unless another method is named. Our marks were set beforehand. A value's is in brackets, and changes between compositions or stresses have to be within 50% of their size, with 80% going the right way.", "The polarisation by the tetragonal route, against spontaneous ones inferred from Y-doped HfO2 films: 12% off on 3 values (mark 20%). This met our marks.", "That polarisation, against √3 times the remanent one of (111) HfO2 films with Ce, Y or Zr: 2.1 times as large on 5 values (mark 20%); the changes are 46% off; 2 of 2 go the right way. This missed our marks. A remanent value counts only the part of a film that is polar and switches.", "The steepest slope of a uniform reversal's energy against its polarisation, on the route where it's least, against the coercive fields along c of (111) HfO2 films with Ce, Y or Zr: 7.7 times as large on 5 values (mark 50%). This missed our marks. Films switch by nuclei and moving walls.", "Barriers have no measured values. Other dopants weren't checked, nor the effects of vacancies or strain.", "VASP's r²SCAN+rVV10 differs by 4% on 22 barriers (of 74 meV per formula unit on average).", "In undoped crystals, on 24 barriers (of 106 meV per formula unit on average), the differences from the RPA are 5% for r²SCAN+rVV10, 7% for r²SCAN, 5% for PBEsol, 9% for LDA and 12% for HSE06.", "The free path is searched twice, the second time harder, and the lower sound one is kept. ", "Our DFT code warns that the Berry phases' mesh is coarse, but 2×2×4 k-points changed 15 polarisations by 0.3% at most.", "Another quasi-random arrangement of the dopants changed 48 uniform barriers by 11% on average, and 37 meV per formula unit at most."], "doubts": ["Some of these results are doubtful; see the notes after them."], "starting_state": {"r²SCAN+rVV10": {"a_b_c_A": [5.269, 5.052, 5.078], "volume_per_cation_site_A3": 33.79, "by_element": {"Zn": {"coordination": 5.4, "bond_A": 2.128, "bader_charge_e": 1.41}, "Zr": {"coordination": 6.7, "bond_A": 2.142, "bader_charge_e": 2.69}, "Mo": {"coordination": 5.9, "bond_A": 1.954, "bader_charge_e": 2.85}, "O": {"coordination": 3.3, "bond_A": 2.131, "bader_charge_e": -1.33}}, "mean_anion_shifts_from_fluorite_A": {"tetragonal_along_a": 0.363, "polar_along_c": 0.28, "antipolar_along_c": 0.278}}, "gap_eV": {"r²SCAN+rVV10": 2.11, "HSE06": 3.1}}, "uniform_reversal": {"by the tetragonal structure": {"motion": "The threefold oxygens go back through their fluorite sites, and the same layers end polar.", "barrier_meV_per_formula_unit": {"r²SCAN+rVV10": 25.2, "r²SCAN": 22.2, "PBEsol": 26.2, "HSE06": 19.8}, "polarisation_uC_per_cm2": {"r²SCAN+rVV10": 52.5, "r²SCAN": 49.3, "PBEsol": 53.2, "LDA": 55.8}, "steepest_slope_as_a_field_there_and_back_MV_per_cm": {"r²SCAN+rVV10": [6.9, 7.2], "r²SCAN": [5.8, 6.2], "PBEsol": [7.0, 7.1], "LDA": [8.1, 8.1]}, "reversed_state's_energy_meV_per_formula_unit": {"r²SCAN+rVV10": -1.5, "r²SCAN": -1.7, "PBEsol": -1.1, "LDA": -0.6}, "r²SCAN+rVV10": {"tetragonal_minimum": "yes", "anions'_mean_travel_against_the_cations_A": 0.56, "effective_charge_of_an_anion_over_that_travel_e": -1.98, "images": {"charge_switched_uC_per_cm2": [0.0, 7.9, 14.9, 21.3, 27.0, 39.3, 52.0, 65.0, 76.6, 82.6, 89.8, 97.4, 105.0], "energy_meV_per_formula_unit": [0.0, 5.0, 14.9, 22.0, 23.9, 15.6, 6.1, 16.3, 25.3, 23.3, 15.1, 3.9, -1.5], "largest_force_left_eV_per_A": 0.06}}, "top": {"r²SCAN+rVV10": {"a_b_c_A": [5.261, 5.083, 5.089], "volume_per_cation_site_A3": 34.02, "by_element": {"Zn": {"coordination": 4.9, "bond_A": 2.087, "bader_charge_e": 1.4}, "Zr": {"coordination": 6.3, "bond_A": 2.132, "bader_charge_e": 2.69}, "Mo": {"coordination": 4.3, "bond_A": 1.836, "bader_charge_e": 2.83}, "O": {"coordination": 3.1, "bond_A": 2.114, "bader_charge_e": -1.33}}, "mean_anion_shifts_from_fluorite_A": {"tetragonal_along_a": 0.326, "polar_along_c": -0.125, "antipolar_along_c": -0.109}}, "gap_eV": {"r²SCAN+rVV10": 2.49, "HSE06": 3.5}}}, "with the layers changing roles": {"motion": "The spacer layers turn polar as the polar ones turn into spacers. Halfway is the Pbcn structure, or the tetragonal one where the antipolar shift vanishes.", "barrier_meV_per_formula_unit": {"r²SCAN+rVV10": 89.4, "r²SCAN": 57.1, "PBEsol": 86.6, "HSE06": 36.1}, "HSE06_along_the_band": {"about": "The r²SCAN+rVV10 top is image 6, where the start is 0. HSE06 was run on each inner image whose r²SCAN+rVV10 energy over the start is positive and exceeds 80% of HSE06's at that top, and its highest counts as its top. Its own path wasn't relaxed.", "energy_by_image_meV_per_formula_unit": {"2": 18.2, "3": 34.9, "4": 29.8, "5": 26.5, "6": 20.1, "7": 20.8, "8": 36.1, "9": 33.7, "10": 15.9}}, "another_way": "In r²SCAN+rVV10 this band keeps an antipolar shift halfway, as the Pbcn structure does. A second band to the same state, begun by the tetragonal structure, has a barrier of 30.1 meV per formula unit. So this route's other values aren't for the lowest way to that state.", "polarisation_uC_per_cm2": {"r²SCAN+rVV10": 52.2, "r²SCAN": 48.7, "PBEsol": 52.9, "LDA": 55.6}, "steepest_slope_as_a_field_there_and_back_MV_per_cm": {"r²SCAN+rVV10": [12.2, 12.2], "r²SCAN": [9.6, 9.1], "PBEsol": [11.9, 12.2]}, "reversed_state's_energy_meV_per_formula_unit": {"r²SCAN+rVV10": -1.3, "r²SCAN": -1.5, "PBEsol": -0.9, "LDA": -1.0}, "no_field": "In LDA the band takes another way, or is too irregular for one.", "antipolar_shift_near_halfway_A": {"r²SCAN+rVV10": 0.37, "r²SCAN": 0.37, "PBEsol": 0.34, "LDA": 0.01}, "r²SCAN+rVV10": {"anions'_mean_travel_against_the_cations_A": 0.557, "effective_charge_of_an_anion_over_that_travel_e": -1.98, "images": {"charge_switched_uC_per_cm2": [0.0, 10.9, 23.4, 37.1, 48.7, 52.2, 52.4, 52.6, 58.3, 69.0, 81.4, 94.5, 104.4], "energy_meV_per_formula_unit": [0.0, 10.0, 37.0, 70.3, 87.1, 87.6, 89.5, 89.0, 84.7, 63.9, 32.5, 7.9, -1.3], "largest_force_left_eV_per_A": 0.08}}, "top": {"r²SCAN+rVV10": {"a_b_c_A": [5.701, 4.962, 5.208], "volume_per_cation_site_A3": 36.83, "by_element": {"Zn": {"coordination": 5.5, "bond_A": 2.11, "bader_charge_e": 1.42}, "Zr": {"coordination": 5.7, "bond_A": 2.091, "bader_charge_e": 2.7}, "Mo": {"coordination": 5.4, "bond_A": 1.895, "bader_charge_e": 2.9}, "O": {"coordination": 2.8, "bond_A": 2.079, "bader_charge_e": -1.33}}, "mean_anion_shifts_from_fluorite_A": {"tetragonal_along_a": 0.575, "polar_along_c": 0.001, "antipolar_along_c": 0.373}}, "gap_eV": {"r²SCAN+rVV10": 2.53, "HSE06": 3.61}}}, "across the cation planes": {"motion": "The threefold oxygens go on through a plane of cations, by the Pbcm structure. That moves charge the opposite way to the other two routes.", "barrier_meV_per_formula_unit": {"r²SCAN+rVV10": 123.0, "r²SCAN": 136.5, "PBEsol": 128.2, "LDA": 124.3, "HSE06": 156.4}, "polarisation_uC_per_cm2": {"r²SCAN+rVV10": 68.2, "r²SCAN": 71.1, "PBEsol": 68.1, "LDA": 67.3}, "steepest_slope_as_a_field_there_and_back_MV_per_cm": {"r²SCAN+rVV10": [13.3, 13.1], "r²SCAN": [14.2, 13.9], "PBEsol": [14.1, 13.9], "LDA": [14.0, 13.9]}, "reversed_state's_energy_meV_per_formula_unit": {"r²SCAN+rVV10": -1.2, "r²SCAN": -1.4, "PBEsol": -0.7, "LDA": -0.7}, "r²SCAN+rVV10": {"anions'_mean_travel_against_the_cations_A": 0.713, "effective_charge_of_an_anion_over_that_travel_e": -2.02, "images": {"charge_switched_uC_per_cm2": [0.0, 8.5, 19.7, 33.9, 50.1, 67.6, 85.7, 102.2, 116.5, 127.7, 136.4], "energy_meV_per_formula_unit": [0.0, 6.8, 30.9, 69.8, 107.5, 123.0, 106.9, 69.0, 30.1, 6.0, -1.2], "largest_force_left_eV_per_A": 0.07}}, "top": {"r²SCAN+rVV10": {"a_b_c_A": [5.284, 4.997, 4.99], "volume_per_cation_site_A3": 32.93, "by_element": {"Zn": {"coordination": 5.1, "bond_A": 2.101, "bader_charge_e": 1.4}, "Zr": {"coordination": 6.2, "bond_A": 2.128, "bader_charge_e": 2.67}, "Mo": {"coordination": 5.6, "bond_A": 1.921, "bader_charge_e": 2.84}, "O": {"coordination": 3.0, "bond_A": 2.103, "bader_charge_e": -1.32}}, "mean_anion_shifts_from_fluorite_A": {"tetragonal_along_a": 0.369, "polar_along_c": 0.621, "antipolar_along_c": 0.618}}, "gap_eV": {"r²SCAN+rVV10": 2.07, "HSE06": 3.09}}}}, "easiest_uniform_route": {"r²SCAN+rVV10": "by the tetragonal structure", "PBEsol": "by the tetragonal structure", "HSE06": "by the tetragonal structure", "note": "r²SCAN+rVV10 counts the second band with the layers changing roles. The other methods have only the first bands."}, "lowest_free_path_found": {"search": "PET-MAD relaxed 14 paths, towards 3 reversed states. The one that was kept, by its r²SCAN+rVV10 top, began as the route with the layers changing roles, taken as a moving front. It has 2 high summits in PET-MAD, of which r²SCAN+rVV10 refined 1. No path began from the second, lower band with the layers changing roles, which might have led to a lower one.", "barrier_meV_per_formula_unit": {"r²SCAN+rVV10": 17.1, "r²SCAN": 14.1, "PBEsol": 18.0, "LDA": 18.8, "HSE06": 11.2}, "r²SCAN+rVV10": {"barrier_eV_per_cell": 0.55, "barrier_over_the_lowest_uniform_one": 0.68, "rows_of_oxygen_at_the_top": {"under a fifth of the way": 2, "on their way": 7, "over four fifths of the way": 7}}, "top": {"r²SCAN+rVV10": {"a_b_c_A": [5.262, 5.081, 5.089], "volume_per_cation_site_A3": 34.02, "by_element": {"Zn": {"coordination": 4.7, "bond_A": 2.068, "bader_charge_e": 1.4}, "Zr": {"coordination": 6.3, "bond_A": 2.133, "bader_charge_e": 2.69}, "Mo": {"coordination": 4.9, "bond_A": 1.869, "bader_charge_e": 2.87}, "O": {"coordination": 3.1, "bond_A": 2.115, "bader_charge_e": -1.33}}, "mean_anion_shifts_from_fluorite_A": {"tetragonal_along_a": 0.331, "polar_along_c": -0.124, "antipolar_along_c": 0.117}}, "gap_eV": {"r²SCAN+rVV10": 2.7, "HSE06": 3.72}}}, "changes": {"from": "ZrO2, stress-free", "the barrier to uniform reversal by the tetragonal structure, in meV per formula unit": {"r²SCAN+rVV10": -17.0, "r²SCAN": -18.6, "PBEsol": -15.3, "HSE06": -21.3, "methods_agree_on_the_sign": "yes"}, "the barrier to uniform reversal with the layers changing roles, in meV per formula unit": {"r²SCAN+rVV10": -19.7, "r²SCAN": -22.1, "PBEsol": -21.4, "HSE06": -23.4, "methods_agree_on_the_sign": "yes among these, but there is no value in LDA", "note": "The other case's record lists a doubt on this."}, "the barrier to uniform reversal across the cation planes, in meV per formula unit": {"r²SCAN+rVV10": -6.1, "r²SCAN": -5.9, "PBEsol": -6.6, "LDA": -6.4, "HSE06": -7.4, "methods_agree_on_the_sign": "yes"}, "the barrier on the lowest free path found, in meV per formula unit": {"r²SCAN+rVV10": -25.1, "r²SCAN": -26.7, "PBEsol": -23.6, "LDA": -19.5, "HSE06": -29.7, "methods_agree_on_the_sign": "yes", "note": "The two paths lead to different reversed states, by different routes, which the methods can rank differently. The two paths differ in kind, as only one has its rows in step at its top."}, "the polarisation that reverses by the tetragonal structure, in μC/cm²": {"r²SCAN+rVV10": -1.2, "r²SCAN": -2.4, "PBEsol": -1.3, "LDA": -0.6, "methods_agree_on_the_sign": "yes"}, "the polarisation that reverses across the cation planes, in μC/cm²": {"r²SCAN+rVV10": 1.7, "r²SCAN": 3.3, "PBEsol": 1.9, "LDA": 1.2, "methods_agree_on_the_sign": "yes"}}, "r²SCAN+rVV10_structure_at_the_top_by_the_tetragonal_structure": {"cell_A": [[10.522, 0.0, 0.0], [0.0, 10.167, 0.0], [0.0, 0.0, 10.178]], "fractional_positions": {"Zn": "0.9971 0.9933 0.0259", "Zr": "0.9922 0.0070 0.5231; 0.9953 0.2387 0.2612; 0.0092 0.2382 0.7827; 0.9930 0.4940 0.0221; 0.9880 0.5096 0.5273; 0.0027 0.7577 0.2691; 0.0064 0.7470 0.7864; 0.2606 0.0090 0.2790; 0.2559 0.0030 0.7814; 0.2394 0.2406 0.0271; 0.2393 0.2452 0.5362; 0.2540 0.5034 0.7791; 0.2515 0.7530 0.0236; 0.2293 0.7507 0.5291; 0.4926 0.0081 0.0284; 0.4892 0.0054 0.5289; 0.5120 0.2489 0.2808; 0.5047 0.2493 0.7800; 0.5027 0.5060 0.0228; 0.4949 0.5054 0.5309; 0.5134 0.7527 0.2731; 0.5043 0.7470 0.7744; 0.7594 0.9990 0.2717; 0.7603 0.0061 0.7775; 0.7417 0.2413 0.0254; 0.7422 0.2431 0.5287; 0.7628 0.5023 0.2750; 0.7580 0.5046 0.7753; 0.7472 0.7529 0.0200; 0.7402 0.7487 0.5277", "Mo": "0.2667 0.5060 0.2760", "O": "0.1511 0.1229 0.1629; 0.1008 0.1410 0.4086; 0.1435 0.1147 0.6556; 0.1085 0.1120 0.9089; 0.0870 0.3522 0.1197; 0.1806 0.3910 0.3719; 0.0845 0.3573 0.6209; 0.1611 0.3565 0.8750; 0.1685 0.6043 0.1640; 0.0948 0.6353 0.4072; 0.1416 0.6145 0.6546; 0.1083 0.6147 0.9107; 0.0954 0.8466 0.1175; 0.1578 0.8776 0.3819; 0.0779 0.8565 0.6253; 0.1708 0.8470 0.8646; 0.3975 0.1440 0.1464; 0.3538 0.1408 0.4002; 0.3908 0.1386 0.6497; 0.3563 0.1293 0.8999; 0.3328 0.3993 0.1474; 0.4205 0.3984 0.3788; 0.3387 0.3905 0.6368; 0.4067 0.3802 0.8976; 0.4071 0.6394 0.1406; 0.3419 0.6316 0.3838; 0.3903 0.6412 0.6373; 0.3585 0.6294 0.8924; 0.3420 0.8960 0.1317; 0.4137 0.8885 0.3796; 0.3300 0.8962 0.6263; 0.4104 0.8839 0.8861; 0.6437 0.1177 0.1506; 0.6026 0.1158 0.4011; 0.6414 0.1167 0.6514; 0.6035 0.1190 0.9002; 0.5870 0.3632 0.1307; 0.6700 0.3576 0.3773; 0.5848 0.3599 0.6296; 0.6589 0.3660 0.8816; 0.6575 0.6186 0.1445; 0.5975 0.6167 0.3961; 0.6417 0.6164 0.6479; 0.6062 0.6193 0.8945; 0.5936 0.8665 0.1275; 0.6635 0.8592 0.3772; 0.5801 0.8589 0.6255; 0.6601 0.8628 0.8751; 0.8924 0.1170 0.1440; 0.8511 0.1338 0.3959; 0.8957 0.1382 0.6458; 0.8505 0.1461 0.8883; 0.8410 0.3747 0.1328; 0.9266 0.3932 0.3732; 0.8305 0.3973 0.6211; 0.9124 0.3922 0.8713; 0.9119 0.6148 0.1566; 0.8470 0.6328 0.4025; 0.8915 0.6399 0.6533; 0.8571 0.6312 0.9026; 0.8429 0.8627 0.1475; 0.9123 0.8934 0.3797; 0.8299 0.8993 0.6216; 0.9086 0.8894 0.8813"}}, "notes_on_the_results": {"doubts": ["In LDA the band with the layers changing roles settled on another way than in r²SCAN+rVV10, so its top (30.3 meV per formula unit) isn't counted as this route's barrier.", "In r²SCAN+rVV10 the band with the layers changing roles turns sharply at its highest image, which thus wasn't climbing when the band ended. So that barrier is only that image's height, and may be no saddle's.", "On the free path HSE06 has only a point at the r²SCAN+rVV10 top, and is much lower there. Its own top may lie elsewhere on that path and be higher."]}, "run_times": ["tighter r²SCAN+rVV10 relaxations of the phases in our DFT code, 12 runs (96 atoms): 46 to 80 s each on 8 vCPUs (AMD EPYC 9755).", "one route's r²SCAN+rVV10 relaxations and elastic bands in our DFT code, with starts and steps from PET-MAD, 4 runs (96 atoms): 646 to 1,468 s each on 8 vCPUs (AMD EPYC 9755).", "a search for paths with PET-MAD, and its r²SCAN+rVV10 saddles in our DFT code, 2 runs (96 atoms): 1,005 to 1,383 s each on 16 vCPUs (AMD EPYC 9755, Intel Xeon 6975P-C).", "r²SCAN+rVV10 single points in our DFT code, with a search for lower electronic states and Bader charges (96 atoms): 1,578 s on 8 vCPUs (AMD EPYC 9755).", "the phases, bands and saddle relaxed again in r²SCAN, in our DFT code, with steps from PET-MAD (96 atoms): 2,720 s on 8 vCPUs (AMD EPYC 9755).", "tighter r²SCAN relaxations of the phases in our DFT code (96 atoms): 247 s on 8 vCPUs (AMD EPYC 9755).", "r²SCAN single points in our DFT code, with a search for lower electronic states (96 atoms): 823 s on 8 vCPUs (AMD EPYC 9755).", "the phases, bands and saddle relaxed again in PBEsol, in our DFT code, with steps from PET-MAD (96 atoms): 1,346 s on 8 vCPUs (AMD EPYC 9755).", "tighter PBEsol relaxations of the phases in our DFT code (96 atoms): 134 s on 8 vCPUs (AMD EPYC 9755).", "PBEsol single points in our DFT code, with a search for lower electronic states (96 atoms): 156 s on 8 vCPUs (AMD EPYC 9755).", "the phases, bands and saddle relaxed again in LDA, in our DFT code, with steps from PET-MAD (96 atoms): 2,628 s on 8 vCPUs (AMD EPYC 9755).", "tighter LDA relaxations of the phases in our DFT code (96 atoms): 137 s on 8 vCPUs (AMD EPYC 9755).", "LDA single points in our DFT code, with a search for lower electronic states (96 atoms): 183 s on 8 vCPUs (AMD EPYC 9755).", "HSE06 single points in our DFT code, with a search for lower electronic states, 2 runs (96 atoms): 59 to 79 s each on one H100.", "r²SCAN+rVV10 single points in our DFT code, with a search for lower electronic states and Berry phases (96 atoms): 1,837 s on 8 vCPUs (AMD EPYC 9755).", "r²SCAN single points in our DFT code, with a search for lower electronic states and Berry phases (96 atoms): 1,727 s on 8 vCPUs (AMD EPYC 9755).", "PBEsol single points in our DFT code, with a search for lower electronic states and Berry phases (96 atoms): 535 s on 8 vCPUs (AMD EPYC 9755).", "LDA single points in our DFT code, with a search for lower electronic states and Berry phases (96 atoms): 424 s on 8 vCPUs (AMD EPYC 9755).", "r²SCAN+rVV10 single points in our DFT code, with a search for lower electronic states, 3 runs (96 atoms): 165 to 238 s each on 8 vCPUs (AMD EPYC 9755)."]}